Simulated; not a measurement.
{"material": "amorphous SiO₂/largely crystalline HfO₂ with an oxide layer of 75% Mg and 25% Ge", "family": "dipole layers between amorphous silica and largely crystalline hafnia", "design": {"dopant": "Ge", "codopant": "Mg", "share": 75}, "added_cations_1e14_per_cm2": {"Ge": 1.81, "Mg": 5.44}, "method": "Learned potentials made this structure. NEP89 quenched the two films, and PET-MAD relaxed them, and then, with every mass set to 25 u, melted the middle of the stack at 5000 K, held it at 3200 K for 4.5 ps, cooled it to 1400 K in 9 ps and then to 100 K, and relaxed it. r²SCAN at 500 eV (PAW, Γ point, dipole correction) then relaxed it for up to 12 steps, towards 0.12 eV/Å. Atoms tagged 0 stayed where the potentials put them, and those tagged 2 moved as one body. The undoped stacks' and crystalline oxides' values were calculated beforehand in the DFT code, with the same PAW files. A threshold shift is the vacuum step of a blank, which is the same stack with a layer of HfO₂, less this stack's.", "check_against_measurements": "This method missed its check: for six elements, differences between mean shifts were 0.32 V off, where 0.25 was allowed and predicting no change gives 0.44. That supports a large change's direction, and not its size. The other quantities are unchecked. No measured shift was compared for Ge.", "limits": "There is no silicon channel, gate metal or fixed charge, and the layer was put at the interface by hand. The potentials have no explicit long-range electrostatics. PET-MAD's energies favour large dipoles more than r²SCAN's do, so it probably exaggerates differences between layers. The slab's free faces can set its gap. The melt's height is fixed by an assumed volume for each oxide, which the added thickness mostly repeats.", "note": "This is one small glass. Its step scatters from glass to glass by 0.6 to 1.2 V, depending on the layer, so only the mean of many is a prediction. A state's shares are as the DFT code divides it among the atoms, and another division would give other shares.", "zero_of_the_shifts": "The blank only adds HfO₂ to HfO₂, which should shift nothing, yet its vacuum step lies 0.26 ± 0.05 V from that of the stack with no layer, for an unknown cause. So the zero of these shifts is unsure by about that much, and those from the blank were mostly more negative than the measured ones.", "threshold_shift_of_all_cells_V": {"mean": -0.305, "standard_error": 0.086, "cells": 127, "mean_from_the_stack_with_no_layer": -0.042}, "r2SCAN": {"vacuum_step_hafnia_less_silica_eV": 0.041, "slab_gap_eV": 3.443, "highest_filled_state_shares": {"O": 0.95, "Si": 0.0, "Hf": 0.05, "Ge": 0.0, "Mg": 0.0}, "lowest_empty_state_shares": {"O": 0.64, "Si": 0.18, "Hf": 0.03, "Ge": 0.02, "Mg": 0.14}, "threshold_shift_V": -1.633, "largest_force_left_eV_per_angstrom": 0.079, "dopants": {"Ge": {"effective_coordination_number": 3.8, "oxygen_bond_angstrom": 1.754, "share_of_its_oxygens_on_Si": 0.25, "share_of_its_oxygens_on_Hf": 0.38}, "Mg": {"effective_coordination_number": 3.64, "oxygen_bond_angstrom": 1.996, "share_of_its_oxygens_on_Si": 0.56, "share_of_its_oxygens_on_Hf": 0.33}}, "Si_O_Si_bridges": 43, "oxygens_on_one_Si": 10, "O_O_bonds": 0}, "structure_from_the_learned_potentials": {"cell_angstrom": [10.5, 10.5, 28.0], "elements": "O O O Si O Si O Si O O O Si Si O Si O Si O O Si O O O Si Si O O O Si Si O Si O Si O Si O Si O Si O O Si O Si O O O O Si O O O O O O O O O O Si O Si O Si O O O O O Si O O O O O Hf O Hf Hf Hf Hf O O O O Hf O O Hf O O Hf O O Hf O O Hf O O O Hf O O O O Hf O Hf Hf O O O Hf O Hf O Hf O Hf O O Hf O O O O O O O O O O Hf Hf O Hf O Hf O O Hf O O Ge O Mg O O O Ge Mg O Mg O O Mg O Mg Mg O", "tags": "000101100101110000010110110111000110101010011011010010101100001101010001111121112211212122222212221121112121221222111212111222212112112122122112111111111111111111", "positions_angstrom": [[5.747, 2.725, 7.453], [1.735, 3.892, 5.485], [0.318, 4.396, 7.631], [6.034, 3.253, 8.966], [6.294, 5.914, 7.313], [3.429, 4.044, 10.39], [2.042, 4.149, 9.492], [0.259, 4.372, 6.004], [9.318, 0.576, 5.223], [7.054, 7.732, 14.152], [5.131, 6.697, 5.218], [9.78, 8.965, 10.847], [0.777, 5.021, 9.052], [8.922, 0.478, 14.273], [8.843, 1.992, 5.883], [10.344, 5.91, 5.6], [7.461, 5.685, 8.415], [9.013, 8.357, 5.863], [1.593, 8.544, 7.587], [6.888, 8.056, 10.247], [6.5, 4.325, 5.262], [5.688, 8.889, 9.566], [9.412, 2.279, 12.274], [5.953, 2.95, 5.864], [1.556, 8.146, 9.124], [6.453, 7.805, 11.824], [3.918, 0.04, 8.45], [9.944, 4.922, 10.169], [6.643, 3.919, 13.949], [4.249, 8.958, 8.791], [9.634, 3.344, 5.393], [9.035, 6.769, 6.065], [1.346, 0.962, 8.255], [9.845, 5.932, 11.563], [3.23, 5.337, 11.403], [6.416, 5.857, 5.684], [0.504, 9.142, 9.825], [2.049, 9.017, 6.104], [6.474, 2.156, 10.138], [10.226, 0.905, 8.286], [7.118, 6.547, 9.719], [4.352, 7.884, 7.556], [3.193, 3.701, 6.213], [1.122, 6.588, 9.148], [7.037, 6.659, 12.948], [0.735, 9.336, 5.247], [3.043, 8.396, 9.737], [6.144, 5.381, 13.336], [9.304, 1.963, 7.452], [6.25, 1.667, 11.733], [8.743, 6.346, 7.638], [9.842, 10.011, 7.559], [9.832, 10.022, 12.048], [4.4, 3.028, 5.3], [8.283, 8.867, 10.194], [3.531, 5.275, 6.694], [4.828, 4.219, 9.465], [8.369, 5.909, 12.263], [7.236, 1.981, 5.548], [2.794, 10.474, 6.212], [9.833, 9.723, 5.959], [7.792, 6.409, 5.11], [8.989, 0.759, 12.679], [2.417, 3.607, 13.423], [3.943, 6.858, 6.32], [9.714, 1.177, 9.762], [7.516, 4.09, 8.732], [10.153, 7.476, 11.407], [2.828, 7.73, 5.506], [3.059, 2.506, 7.335], [2.815, 0.906, 7.564], [6.611, 2.995, 12.578], [3.208, 1.495, 14.722], [2.915, 4.586, 16.437], [9.845, 5.551, 17.707], [0.382, 10.408, 17.035], [0.513, 5.636, 22.46], [2.518, 6.502, 13.993], [9.414, 3.959, 16.611], [0.221, 1.418, 18.539], [2.264, 8.301, 21.355], [7.511, 5.637, 22.46], [0.877, 3.146, 17.545], [2.055, 5.744, 18.756], [7.513, 6.889, 20.876], [0.238, 3.909, 15.162], [9.262, 8.3, 21.358], [5.717, 2.784, 19.273], [7.51, 4.165, 21.072], [5.759, 3.05, 21.362], [0.511, 9.416, 21.072], [9.26, 4.489, 22.887], [7.513, 0.385, 22.466], [7.51, 1.639, 20.884], [5.04, 0.801, 12.343], [0.512, 0.384, 22.466], [5.766, 9.738, 22.888], [2.262, 4.487, 22.89], [5.53, 4.255, 16.952], [2.741, 2.978, 19.235], [7.514, 9.418, 21.069], [4.436, 2.433, 17.139], [7.417, 9.184, 18.816], [9.352, 1.961, 16.854], [5.757, 1.681, 22.839], [6.075, 0.268, 18.922], [2.26, 6.929, 22.828], [0.318, 6.96, 18.595], [5.762, 6.932, 22.83], [4.011, 5.637, 22.458], [5.883, 7.975, 15.892], [4.008, 4.164, 21.07], [9.26, 9.736, 22.89], [9.263, 1.679, 22.839], [2.156, 9.47, 17.498], [9.244, 8.176, 19.205], [4.853, 1.038, 15.674], [2.259, 1.677, 22.841], [8.704, 0.203, 16.24], [5.759, 4.491, 22.884], [4.174, 1.326, 18.812], [7.467, 8.864, 16.812], [5.718, 8.049, 19.144], [2.26, 3.047, 21.365], [0.511, 6.888, 20.875], [4.012, 6.89, 20.875], [2.264, 9.735, 22.886], [5.579, 3.273, 14.985], [9.264, 6.93, 22.832], [2.112, 0.518, 18.838], [2.296, 8.268, 19.17], [0.511, 1.637, 20.883], [4.643, 5.185, 18.45], [5.349, 9.679, 14.82], [9.26, 3.049, 21.364], [4.01, 6.956, 18.777], [4.009, 1.638, 20.883], [5.764, 8.301, 21.356], [7.394, 3.731, 17.373], [4.014, 0.384, 22.466], [4.016, 9.417, 21.072], [9.24, 2.737, 19.274], [7.435, 1.968, 18.573], [0.512, 4.164, 21.073], [0.396, 5.174, 12.525], [2.285, 5.235, 12.904], [3.574, 2.629, 11.049], [2.462, 6.539, 15.901], [3.934, 10.444, 17.132], [6.934, 1.068, 16.49], [3.901, 7.74, 16.829], [2.291, 4.158, 18.045], [6.09, 9.618, 13.028], [7.441, 0.524, 12.079], [9.034, 2.824, 10.328], [1.131, 7.722, 16.904], [5.947, 6.03, 16.114], [9.817, 3.732, 13.543], [8.142, 4.022, 14.576], [2.073, 3.142, 15.281], [3.424, 2.007, 12.833], [8.727, 0.242, 18.517]]}, "structure_after_r2SCAN": {"cell_angstrom": [10.5, 10.5, 28.0], "elements": "O O O Si O Si O Si O O O Si Si O Si O Si O O Si O O O Si Si O O O Si Si O Si O Si O Si O Si O Si O O Si O Si O O O O Si O O O O O O O O O O Si O Si O Si O O O O O Si O O O O O Hf O Hf Hf Hf Hf O O O O Hf O O Hf O O Hf O O Hf O O Hf O O O Hf O O O O Hf O Hf Hf O O O Hf O Hf O Hf O Hf O O Hf O O O O O O O O O O Hf Hf O Hf O Hf O O Hf O O Ge O Mg O O O Ge Mg O Mg O O Mg O Mg Mg O", "tags": "000101100101110000010110110111000110101010011011010010101100001101010001111121112211212122222212221121112121221222111212111222212112112122122112111111111111111111", "positions_angstrom": [[5.747, 2.725, 7.453], [1.735, 3.892, 5.485], [0.318, 4.396, 7.631], [6.052, 3.237, 8.97], [6.294, 5.914, 7.313], [3.444, 3.988, 10.382], [2.065, 4.106, 9.468], [0.259, 4.372, 6.004], [9.318, 0.576, 5.223], [7.142, 7.632, 14.134], [5.131, 6.697, 5.218], [9.829, 8.891, 10.864], [0.806, 4.995, 9.056], [8.924, 0.374, 14.24], [8.843, 1.992, 5.883], [10.344, 5.91, 5.6], [7.461, 5.685, 8.415], [9.013, 8.357, 5.863], [1.593, 8.544, 7.587], [6.9, 8.034, 10.258], [6.5, 4.325, 5.262], [5.722, 8.89, 9.551], [9.465, 2.202, 12.281], [5.953, 2.95, 5.864], [1.586, 8.12, 9.121], [6.454, 7.765, 11.819], [3.918, 0.04, 8.45], [9.991, 4.894, 10.167], [6.684, 3.86, 13.886], [4.271, 8.96, 8.794], [9.634, 3.344, 5.393], [9.035, 6.769, 6.065], [1.346, 0.962, 8.255], [9.895, 5.881, 11.578], [3.241, 5.266, 11.4], [6.416, 5.857, 5.684], [0.522, 9.099, 9.818], [2.049, 9.017, 6.104], [6.501, 2.105, 10.091], [10.226, 0.905, 8.286], [7.1, 6.532, 9.711], [4.352, 7.884, 7.556], [3.193, 3.701, 6.213], [1.173, 6.558, 9.123], [7.066, 6.589, 12.92], [0.735, 9.336, 5.247], [3.07, 8.386, 9.736], [6.157, 5.307, 13.239], [9.304, 1.963, 7.452], [6.3, 1.602, 11.687], [8.743, 6.346, 7.638], [9.842, 10.011, 7.559], [9.892, 9.962, 12.046], [4.4, 3.028, 5.3], [8.328, 8.786, 10.221], [3.531, 5.275, 6.694], [4.846, 4.196, 9.468], [8.392, 5.884, 12.196], [7.236, 1.981, 5.548], [2.794, 10.474, 6.212], [9.833, 9.723, 5.959], [7.792, 6.409, 5.11], [9.02, 0.686, 12.666], [2.437, 3.506, 13.391], [3.943, 6.858, 6.32], [9.716, 1.158, 9.758], [7.516, 4.09, 8.732], [10.251, 7.417, 11.424], [2.828, 7.73, 5.506], [3.059, 2.506, 7.335], [2.815, 0.906, 7.564], [6.68, 2.935, 12.504], [3.279, 1.383, 14.666], [2.955, 4.476, 16.398], [9.94, 5.466, 17.687], [0.424, 10.3, 16.984], [0.57, 5.545, 22.407], [2.552, 6.428, 13.974], [9.497, 3.846, 16.652], [0.257, 1.297, 18.508], [2.321, 8.21, 21.302], [7.569, 5.546, 22.407], [0.911, 3.054, 17.56], [2.124, 5.66, 18.71], [7.57, 6.798, 20.823], [0.292, 3.764, 15.17], [9.319, 8.209, 21.305], [5.771, 2.711, 19.201], [7.567, 4.074, 21.019], [5.816, 2.958, 21.309], [0.568, 9.324, 21.019], [9.318, 4.398, 22.834], [7.57, 0.293, 22.413], [7.567, 1.547, 20.831], [5.093, 0.735, 12.296], [0.569, 0.292, 22.413], [5.824, 9.646, 22.834], [2.319, 4.396, 22.836], [5.595, 4.154, 16.916], [2.829, 2.889, 19.183], [7.572, 9.327, 21.016], [4.493, 2.338, 17.075], [7.474, 9.083, 18.789], [9.409, 1.838, 16.807], [5.814, 1.59, 22.785], [6.126, 0.183, 18.88], [2.317, 6.838, 22.774], [0.388, 6.888, 18.566], [5.819, 6.841, 22.777], [4.068, 5.546, 22.405], [5.95, 7.871, 15.877], [4.066, 4.072, 21.017], [9.317, 9.644, 22.837], [9.32, 1.588, 22.785], [2.213, 9.385, 17.438], [9.304, 8.09, 19.151], [4.924, 0.933, 15.643], [2.316, 1.586, 22.788], [8.759, 0.086, 16.219], [5.816, 4.4, 22.831], [4.234, 1.236, 18.767], [7.534, 8.764, 16.778], [5.775, 7.963, 19.084], [2.317, 2.955, 21.312], [0.569, 6.797, 20.822], [4.069, 6.798, 20.821], [2.321, 9.644, 22.832], [5.629, 3.193, 14.911], [9.321, 6.839, 22.779], [2.162, 0.426, 18.772], [2.353, 8.183, 19.115], [0.569, 1.546, 20.83], [4.715, 5.113, 18.384], [5.409, 9.562, 14.784], [9.317, 2.958, 21.31], [4.066, 6.87, 18.738], [4.066, 1.547, 20.83], [5.822, 8.21, 21.302], [7.467, 3.634, 17.312], [4.071, 0.293, 22.412], [4.074, 9.326, 21.018], [9.292, 2.66, 19.202], [7.484, 1.87, 18.535], [0.569, 4.072, 21.02], [0.419, 5.1, 12.54], [2.314, 5.146, 12.91], [3.592, 2.553, 10.997], [2.52, 6.441, 15.889], [4.0, 10.35, 17.083], [6.984, 0.966, 16.446], [3.968, 7.648, 16.784], [2.339, 4.067, 18.011], [6.108, 9.549, 12.997], [7.493, 0.459, 12.014], [9.074, 2.792, 10.388], [1.193, 7.636, 16.861], [5.99, 5.921, 16.022], [9.867, 3.641, 13.562], [8.176, 3.994, 14.496], [2.143, 3.016, 15.261], [3.471, 1.922, 12.792], [8.778, 0.147, 18.479]]}, "run_times": ["melt and quench of 2 cells with the learned potential PET-MAD, 64 runs (162 atoms): 1,965 to 5,062 s each on 4 vCPUs (AMD EPYC, Intel Xeon).", "r²SCAN relaxation, 128 runs (162 atoms): 95 to 1,274 s each on 16 vCPUs (AMD EPYC, Intel Xeon).", "HSE06 single point, 3 runs (162 atoms): 422 to 584 s each on 16 vCPUs (AMD EPYC)."]}